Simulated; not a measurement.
{"formula": "Ni5Pd2", "space_group": "Ibam", "property": "magnetic ground state among collinear orders", "method": {"name": "r²SCAN", "program": "dft", "known_error": "On metals of V to Ni other than oxides and halides in our tests, it told rightly whether a magnet has a net moment or is an antiferromagnet in 82 of 96, made strong magnets' net moments 14% too large on average, and gave moments to 13 of 22 that have no magnetic order. Its competing phases and elements may have used any of our builds. Put on one zero, their energies agreed within 0.13 meV per atom in nine of ten, but about one magnetic run in fifty ended in another state."}, "notes": ["The moments are spins alone, and a site's is that within a sphere whose radius is about 0.4 of its atom's shortest bond.", "A label such as Ni1 counts that element's sites, in the structure's order.", "Moments that are too large can reverse the polarisation's sign, as they do in iron.", "In our tests r²SCAN made most magnetic metals' net moments too large, a few by over half. A weak moment can be several times too large, and even a large one may not be real."], "caution": "Some of these results are doubtful; see the notes after them.", "structure": {"cell": {"a": 6.273, "b": 10.77, "c": 5.045}, "sites": [["Ni", "4a", 0, 0, 0.25], ["Ni", "8g", 0, 0.2236, 0.25], ["Ni", "8j", 0.2255, 0.3678, 0], ["Pd", "8j", 0.1838, 0.6015, 0]], "relaxed_in": "r²SCAN", "starting_structure": "a calculated one from the Alexandria database"}, "values": {"magnetic_order": "ferromagnetic", "kind_of_order_is_decided_in_this_method": true, "net_moment_μB_per_formula_unit": 4.53, "magnetisation_T": 0.62, "site_moments_μB": {"Ni1": 0.85, "Ni2": 0.9, "Ni3": 0.9, "Pd": 0.24}, "spin_polarisation_at_fermi_level_percent": -75, "list_of_orders": [{"order": "parallel spins", "energy_meV_per_magnetic_atom": 0}, {"order": "spins opposed in none of the Ni2–Ni3 pairs at 2.35 Å, none of the Ni1–Ni2 pairs at 2.41 Å, all of the Ni2–Ni3 pairs at 2.45 Å and none of the Ni1–Ni1 pairs at 2.52 Å", "energy_meV_per_magnetic_atom": 61}, {"order": "spins opposed in 1/4 of the Ni2–Ni3 pairs at 2.35 Å, half of the Ni1–Ni2 pairs at 2.41 Å, 1/4 of the Ni2–Ni3 pairs at 2.45 Å and none of the Ni1–Ni1 pairs at 2.52 Å", "energy_meV_per_magnetic_atom": 63}]}, "ground_state": {"method": "r²SCAN", "program": "dft", "energy_above_hull_meV_per_atom": 113}, "notes_on_the_results": {"notes": ["By their coarse meshes of k-points, the list's energies can be several meV off.", "The polarisation is averaged over about 0.1 eV, and is negative since it favours the minority spin.", "This is the lowest state found from 20 collinear starts. The list's distances and energies, per Ni, are from rougher runs with fewer k-points, on the structure relaxed from parallel spins. With the two compared states relaxed and with the full k-points, the best other state lies 51 meV per Ni higher. The list leaves out further states, from +81 up."]}}